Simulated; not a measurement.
{"property": "hyperfine couplings of a paramagnetic defect, as ESR and ENDOR would see them", "host": "zinc-blende InP", "formula": "InP", "defect": "Mg on a site of In next to P on a site of In", "symbol": "Mg_In–P_In", "charge": 0, "spin_S": "1/2", "method": "Every coupling is calculated by DFT, and not measured, in the plane-wave PAW program VASP 6.6.1 (a patched build), with the tensors as in Szász, Hornos, Marsman and Gali (Phys. Rev. B 88, 075202). Each is under its method's name: the screened hybrid HSE06; DD-PBE0, an unscreened hybrid with a share of 1/ε∞ = 0.103 of exact exchange (with ε∞ from r²SCAN in our DFT code); the meta-GGA r²SCAN; or the GGA PBEsol. With less exact exchange a trapped carrier tends to spread further. The cell has 216 sites, on r²SCAN's lattice from our DFT code, with one mean-value k-point, a cutoff of 405 eV and the PAW files In, Mg_pv and P_GW. The starting structure and the spin came from an earlier search over sites, shapes and spins, in r²SCAN and HSE06 in our DFT code. HSE06 relaxed it at that spin, aiming at forces under 0.05 eV/Å. Each method was then made self-consistent at that one structure and spin, from HSE06's orbitals. To show the one k-point's error, which is probably smaller in the hybrids, PBEsol was also run on a 2×2×2 Monkhorst–Pack mesh. It leaves out the frozen core's polarisation at In, Mg and P. No quadrupole coupling is given for In, as the field gradient there depends too much on the PAW file or on spin–orbit coupling. The calculation is scalar-relativistic, with no spin–orbit coupling, and so has no g shift and no orbital term. It has no vibrations either. Nuclear spins, moments and abundances are from EasySpin's table, after Stone (IAEA INDC(NDS)-0658 and 0650).", "lab_check": "For nuclei other than transition-metal guests' own, the method passed its check against 73 measured couplings of 45 centres: HSE06's median error in a coupling's size was 7%, with 65 within 30%. DD-PBE0's was 7%, r²SCAN's 10% and PBEsol's 19%. HSE06's median error in 16 measured quadrupole couplings' sizes was 8%, and 58 of 71 centres had the point group of their source's model. Signs weren't checked, and many of the measured values were read from abstracts or from others' tables. Another 8 measured centres have no finished calculation.", "known_error": "In tests in HSE06 on a few centres, the largest coupling of the atom with the most spin changed by up to 7% in a cell twice as large (5 centres, in SiC, AlN, Si₃N₄ and HfO₂), by up to 3% with a higher cutoff and finer grids (9 centres), and by under 1% when relaxed further (10). In the first two of those tests, weaker couplings changed by up to 11% and 6%. All of those were at the Γ point. For five more centres in smaller cells of InGaZnO₄, In₂O₃ and ZnO, three of them at a mean-value point, the higher cutoff and finer grids changed none by over 4%. In narrower gaps the spin reaches further, and the errors are larger: for Se⁺ in Si, in PBEsol, 512 sites on a mesh changed the nearest Si's coupling by about 20%, and a weaker one by over a factor of two. Each PAW file was tested on a few small radicals or free ions, against all-electron X2C in PySCF in the same functional, with the coupling's operator by our own code. Each isotope below has VASP's error in a for the worst test with s-like spin, and for the worst with pure p or d spin, whose a comes from polarisation alone, where there was such a test. Those errors are percentages of the all-electron HSE06 value, and a positive one lies on the side away from zero. With p or d spin, much of r²SCAN's and PBEsol's difference from HSE06 in a is this error in the core's treatment, so b and the atoms' spins compare the functionals more fairly. The field gradients weren't tested in that way. Quadrupole couplings of B, Zn, Ga, Ge and In may be somewhat off. Searching 61 defects again, with three times the random moves, found a lower state at 7 of their 183 stable charges (4%).", "definitions": "Couplings are for H = S·A·I, with the state's whole spin S, and include the sign of the isotope's magnetic moment. The isotropic part a is the contact term. The axial part b is half of the dipolar principal value of largest size, so an axial tensor has a + 2b along its axis and a − b across it. At g = 2, 28.0 MHz splits a line by 1 mT. Vzz is the electric field gradient's principal value of largest size, and η is |Vxx − Vyy|/|Vzz|. In the methods other than HSE06, b and Vzz are from the principal values whose axes lie nearest to HSE06's. An atom's spin is the net spin, in electrons, of all the space that is nearer to it than to any other atom, so a vacancy's is shared among its neighbours. The parts by angular momentum are those within its PAW sphere, which misses much of a diffuse orbital and can take in some of a neighbour's. Places are in Å from the defect's middle. They and the axes are in the Cartesian frame of the primitive cell below. A small v is a vacancy.", "structure_in_HSE06": {"in_words": "One P lies on a 4-fold site of In, with 4 P at 2.23 to 2.64 Å. One Mg lies on a 4-fold site of In, with 4 P at 2.50 to 2.64 Å. Those two atoms are 4.13 Å apart.", "atoms_as_element_x_y_z_spin": ["P -0.05 -1.49 1.43 0.17", "Mg 0.05 1.49 -1.43 0.00", "P -1.30 -0.18 0.12 0.04", "P -1.36 -2.81 2.74 0.07", "P 1.27 -2.77 0.10 0.06", "P 1.46 0.09 -2.96 0.00", "P 1.48 3.00 -0.02 0.00", "P -1.41 2.95 -2.89 0.00", "P 1.48 0.07 2.91 0.37"]}, "spin_on_all_atoms_by_element": {"HSE06": {"In": 0.14, "Mg": 0.0, "P": 0.85}, "DD-PBE0": {"In": 0.15, "Mg": 0.0, "P": 0.84}, "r²SCAN": {"In": 0.13, "Mg": 0.0, "P": 0.87}, "PBEsol": {"In": 0.17, "Mg": 0.0, "P": 0.82}, "PBEsol on the mesh": {"In": 0.17, "Mg": 0.0, "P": 0.83}}, "isotopes": {"³¹P": {"I": "1/2", "γ/2π_MHz/T": 17.251, "natural_abundance_percent": 100.0, "tests_on_radicals": {"with s-like spin": {"all_electron_a_in_HSE06_MHz": 1159, "VASP's_error_percent": {"HSE06": 2, "r²SCAN": -4, "PBEsol": 3}}, "with pure p spin": {"all_electron_a_in_HSE06_MHz": 131, "VASP's_error_percent": {"HSE06": 14, "r²SCAN": -21, "PBEsol": 31}}, "VASP's_error_in_b_in_HSE06_percent": -1}}, "²⁵Mg": {"I": "5/2", "γ/2π_MHz/T": -2.608, "Q_barn": 0.199, "natural_abundance_percent": 10.0, "tests_on_radicals": {"with s-like spin": {"all_electron_a_in_HSE06_MHz": -177, "VASP's_error_percent": {"HSE06": 0, "r²SCAN": -6, "PBEsol": 0}}, "VASP's_error_in_b_in_HSE06_percent": 1}}, "¹¹⁵In": {"I": "9/2", "γ/2π_MHz/T": 9.386, "Q_barn": 0.77, "natural_abundance_percent": 95.71, "tests_on_radicals": {"with s-like spin": {"all_electron_a_in_HSE06_MHz": 3007, "VASP's_error_percent": {"HSE06": -1, "r²SCAN": 1, "PBEsol": 4}}, "with pure p spin": {"all_electron_a_in_HSE06_MHz": -489, "VASP's_error_percent": {"HSE06": 8, "r²SCAN": 53, "PBEsol": 2}}, "VASP's_error_in_b_in_HSE06_percent": 2}}}, "about_the_shells": "No symmetry was imposed on the runs. The approximate point group has those of the crystal's operations that keep the nearby atoms within 0.07 Å (0.2 Å in a flexible network, if its bonds match), and the main spins and their couplings within 15%, in HSE06 or on a mesh if one was run. Spins and tensors are averaged over it, since the supercell and its k-point often have less symmetry than the defect. Where they split like nuclei by more than that, the group found is too low. A shell is the nuclei of one element that lie about as far from the defect's middle and whose principal values match within about 5% of the largest, by symmetry or by chance. Its values are their mean, and its place, neighbours and axis are those of one of them. Only the defect's own atoms, those with the most spin and the most strongly coupled are given, and none that lies nearly as close to the defect's image in the next cell. The values are for one frozen structure, whose spin can be gathered on fewer atoms than ESR finds. A real centre that hops or tunnels between like distortions shows their average, and one on another of the host's sites may differ.", "approximate_point_group": "C1", "shells": [{"nucleus": "³¹P", "count": 1, "role": "the defect's own", "place_Å": "-0.05 -1.49 1.43", "from_the_nearest_atom_with_the_most_spin_Å": 2.64, "neighbours": "3 P at 2.23 to 2.27 Å", "spin_on_each_atom": {"HSE06": 0.172, "DD-PBE0": 0.165, "r²SCAN": 0.175, "PBEsol": 0.157, "PBEsol on the mesh": 0.158}, "spin_in_its_sphere_in_HSE06": {"s": 0.096, "p": 0.054, "d": 0.001}, "isotropic_a_MHz": {"HSE06": 2140, "DD-PBE0": 2090, "r²SCAN": 2189, "PBEsol": 1990, "PBEsol on the mesh": 2034}, "axial_b_MHz": {"HSE06": 37.7, "DD-PBE0": 32.8, "r²SCAN": 34.2, "PBEsol": 27.9, "PBEsol on the mesh": 27.1}, "principal_values_in_HSE06_MHz": [2215, 2104, 2100], "axis_of_b_in_HSE06": "0.62 0.39 0.68"}, {"nucleus": "²⁵Mg", "count": 1, "role": "the defect's own", "place_Å": "0.05 1.49 -1.43", "from_the_nearest_atom_with_the_most_spin_Å": 4.78, "neighbours": "4 P at 2.50 to 2.64 Å", "spin_on_each_atom": {"HSE06": 0.001, "DD-PBE0": 0.001, "r²SCAN": 0.001, "PBEsol": 0.002, "PBEsol on the mesh": 0.002}, "isotropic_a_MHz": {"HSE06": 0.33, "DD-PBE0": 0.32, "r²SCAN": 0.38, "PBEsol": 0.27, "PBEsol on the mesh": 0.23}, "axial_b_MHz": {"HSE06": -0.03, "DD-PBE0": -0.03, "r²SCAN": -0.03, "PBEsol": -0.02, "PBEsol on the mesh": -0.02}, "principal_values_in_HSE06_MHz": [0.38, 0.35, 0.28], "quadrupole_coupling_eQVzz/h_MHz": {"HSE06": 5.0, "DD-PBE0": 4.87, "r²SCAN": 4.88, "PBEsol": 4.64, "PBEsol on the mesh": 4.69}, "η_in_HSE06": 0.5}, {"nucleus": "³¹P", "count": 1, "role": "the one with the most spin in HSE06", "place_Å": "1.48 0.07 2.91", "neighbours": "3 In at 2.56 to 2.57 Å and 1 P at 2.64 Å", "spin_on_each_atom": {"HSE06": 0.372, "DD-PBE0": 0.338, "r²SCAN": 0.357, "PBEsol": 0.289, "PBEsol on the mesh": 0.294}, "spin_in_its_sphere_in_HSE06": {"s": 0.04, "p": 0.178, "d": 0.002}, "isotropic_a_MHz": {"HSE06": 791, "DD-PBE0": 690, "r²SCAN": 773, "PBEsol": 611, "PBEsol on the mesh": 605}, "axial_b_MHz": {"HSE06": 110, "DD-PBE0": 101, "r²SCAN": 103, "PBEsol": 85.1, "PBEsol on the mesh": 87.5}, "principal_values_in_HSE06_MHz": [1012, 681, 680], "axis_of_b_in_HSE06": "0.59 0.58 0.56"}, {"nucleus": "¹¹⁵In", "count": 1, "place_Å": "-2.95 -4.38 1.40", "from_the_nearest_atom_with_the_most_spin_Å": 6.46, "neighbours": "4 P at 2.54 to 2.61 Å", "spin_on_each_atom": {"HSE06": 0.019, "DD-PBE0": 0.02, "r²SCAN": 0.018, "PBEsol": 0.021, "PBEsol on the mesh": 0.018}, "spin_in_its_sphere_in_HSE06": {"s": 0.005, "p": 0.009, "d": 0.003}, "isotropic_a_MHz": {"HSE06": 135, "DD-PBE0": 141, "r²SCAN": 142, "PBEsol": 146, "PBEsol on the mesh": 115}, "axial_b_MHz": {"HSE06": 6.8, "DD-PBE0": 6.69, "r²SCAN": 6.68, "PBEsol": 6.46, "PBEsol on the mesh": 5.77}, "principal_values_in_HSE06_MHz": [149, 130, 127], "axis_of_b_in_HSE06": "0.41 0.38 0.83"}, {"nucleus": "³¹P", "count": 1, "place_Å": "-1.36 -2.81 2.74", "from_the_nearest_atom_with_the_most_spin_Å": 4.05, "neighbours": "1 P at 2.27 Å and 3 In at 2.61 to 2.65 Å", "spin_on_each_atom": {"HSE06": 0.074, "DD-PBE0": 0.077, "r²SCAN": 0.079, "PBEsol": 0.078, "PBEsol on the mesh": 0.076}, "spin_in_its_sphere_in_HSE06": {"s": 0.005, "p": 0.029, "d": 0.002}, "isotropic_a_MHz": {"HSE06": 105, "DD-PBE0": 118, "r²SCAN": 126, "PBEsol": 133, "PBEsol on the mesh": 114}, "axial_b_MHz": {"HSE06": 20.1, "DD-PBE0": 20.7, "r²SCAN": 20.4, "PBEsol": 20.0, "PBEsol on the mesh": 20.2}, "principal_values_in_HSE06_MHz": [145, 87.1, 83.2], "axis_of_b_in_HSE06": "0.62 0.62 -0.49"}, {"nucleus": "¹¹⁵In", "count": 1, "place_Å": "-0.05 -4.36 -1.50", "from_the_nearest_atom_with_the_most_spin_Å": 6.43, "neighbours": "4 P at 2.54 to 2.61 Å", "spin_on_each_atom": {"HSE06": 0.017, "DD-PBE0": 0.017, "r²SCAN": 0.016, "PBEsol": 0.018, "PBEsol on the mesh": 0.016}, "spin_in_its_sphere_in_HSE06": {"s": 0.005, "p": 0.007, "d": 0.003}, "isotropic_a_MHz": {"HSE06": 121, "DD-PBE0": 128, "r²SCAN": 128, "PBEsol": 134, "PBEsol on the mesh": 106}, "axial_b_MHz": {"HSE06": 5.8, "DD-PBE0": 5.78, "r²SCAN": 5.76, "PBEsol": 5.66, "PBEsol on the mesh": 5.06}, "principal_values_in_HSE06_MHz": [133, 117, 114], "axis_of_b_in_HSE06": "0.84 0.39 0.39"}, {"nucleus": "³¹P", "count": 1, "place_Å": "1.27 -2.77 0.10", "from_the_nearest_atom_with_the_most_spin_Å": 4.0, "neighbours": "1 P at 2.27 Å and 3 In at 2.61 to 2.68 Å", "spin_on_each_atom": {"HSE06": 0.062, "DD-PBE0": 0.066, "r²SCAN": 0.067, "PBEsol": 0.068, "PBEsol on the mesh": 0.068}, "spin_in_its_sphere_in_HSE06": {"s": 0.004, "p": 0.023, "d": 0.002}, "isotropic_a_MHz": {"HSE06": 78.4, "DD-PBE0": 92.5, "r²SCAN": 97.2, "PBEsol": 110, "PBEsol on the mesh": 95.3}, "axial_b_MHz": {"HSE06": 16.5, "DD-PBE0": 17.4, "r²SCAN": 16.8, "PBEsol": 17.1, "PBEsol on the mesh": 17.5}, "principal_values_in_HSE06_MHz": [111, 63.6, 60.1], "axis_of_b_in_HSE06": "-0.48 0.61 0.63"}, {"nucleus": "¹¹⁵In", "count": 1, "caution": "Some of these results are doubtful; see the notes after them.", "place_Å": "-2.91 -1.47 -1.47", "from_the_nearest_atom_with_the_most_spin_Å": 6.38, "neighbours": "4 P at 2.55 to 2.60 Å", "spin_on_each_atom": {"HSE06": 0.011, "DD-PBE0": 0.011, "r²SCAN": 0.01, "PBEsol": 0.011, "PBEsol on the mesh": 0.014}, "spin_in_its_sphere_in_HSE06": {"s": 0.003, "p": 0.005, "d": 0.003}, "isotropic_a_MHz": {"HSE06": 80.4, "DD-PBE0": 77.4, "r²SCAN": 78.6, "PBEsol": 67.4, "PBEsol on the mesh": 105}, "axial_b_MHz": {"HSE06": 4.16, "DD-PBE0": 3.93, "r²SCAN": 3.92, "PBEsol": 3.51, "PBEsol on the mesh": 4.46}, "principal_values_in_HSE06_MHz": [88.7, 77.2, 75.3], "axis_of_b_in_HSE06": "0.44 0.80 0.42", "notes_on_the_results": {"caution": ["Between the one k-point and the mesh, PBEsol differs by over a third in this shell's largest hyperfine coupling, so every method is rough there."]}}], "agreement_between_methods": {"about": "Each is against HSE06. The overlap is 1 − Σ|s − s′|/Σ(|s| + |s′|) over all atoms, and is 1 where their spins are the same. The counts and the mean are over the shells above that have a principal value of 5 MHz or more in HSE06, and the mean is of the changes' sizes, in the principal value whose axis lies nearest to that of HSE06's largest.", "DD-PBE0": {"overlap_of_the_atoms'_spins": 0.96, "shells_with_the_same_sign_of_a": "7 of 7", "same_strongest_shell": true, "mean_change_in_the_largest_principal_value_percent": 7}, "r²SCAN": {"overlap_of_the_atoms'_spins": 0.97, "shells_with_the_same_sign_of_a": "7 of 7", "same_strongest_shell": true, "mean_change_in_the_largest_principal_value_percent": 7}, "PBEsol": {"overlap_of_the_atoms'_spins": 0.9, "shells_with_the_same_sign_of_a": "7 of 7", "same_strongest_shell": true, "mean_change_in_the_largest_principal_value_percent": 16}}, "host_crystal": {"space_group": "F-43m", "primitive_cell_Å": ["2.9534 -2.9534 0.0000", "-2.9534 0.0000 -2.9533", "2.9534 2.9534 0.0000"], "supercell_matrix": [[-3, -6, -3], [-3, 0, 3], [-3, 0, -3]], "nearest_image_Å": 17.7}, "run_times": ["a rough start in PBEsol or PBEsol+U, an HSE06 relaxation, and the couplings in HSE06 and then in the three other methods, and in PBEsol on a mesh, in VASP (216 atoms): 15,620 s on 32 vCPUs (AMD EPYC)."]}